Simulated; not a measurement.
{"formula": "LiAgTcCl6", "space_group": "P-31c", "property": "magnetic ordering temperature, exchange couplings and magnons", "method": {"name": "r²SCAN fit to collinear orders' energies, with a classical Monte Carlo", "program": "The DFT code and UppASD 6.0.2", "known_error": "On insulators in our tests, it came within a quarter of the measured ordering temperature for 8 of 17, and was mostly too high."}, "notes": ["These values belong to the calculated collinear order, which may well not be the real one, and another order would have others.", "The couplings are from the energies of collinear orders, with the relaxed crystal held. 10 runs were made, in cells of up to 36 atoms. The k-meshes have 12 to 32 points.", "The model leaves out anisotropy, which can hold a collinear order against a small gain.", "The Curie–Weiss temperature is much rougher than an ordering temperature, and can have the wrong sign where couplings compete.", "A coupling's neighbours are the number of such pairs that an atom of its first site has, on average.", "With the same couplings, quantum spins S would have mean-field and Curie–Weiss temperatures (S + 1)/S times as large as these classical ones.", "The remaining notes are on the crystal's structure and ground state.", "r²SCAN can choose the wrong magnetic order, or give one to a crystal that really has none."], "caution": "Some of these results are doubtful; see the notes after them.", "structure": {"cell": {"a": 6.296, "c": 11.722}, "sites": [["Li", "2c", "1/3", "2/3", 0.25], ["Ag", "2b", 0, 0, 0], ["Tc", "2d", "2/3", "1/3", 0.25], ["Cl", "12i", 0.0196, 0.3655, 0.6336]], "relaxed_in": "r²SCAN", "starting_structure": "a calculated one from the Alexandria database"}, "values": {"neel_temperature_K": null, "mean_field_temperature_K": null, "curie_weiss_temperature_K": -37, "model_keeps_the_order": false, "magnon_bandwidth_meV": null, "mean_spins_with_what_they_induce_μB": {"Tc": 3.0}, "chief_couplings": [{"pair": "Tc–Tc", "distance_Å": 6.3, "neighbours": 6, "spins": "67% opposed", "J_meV": -1.05}, {"pair": "Tc–Tc", "distance_Å": 6.9, "neighbours": 6, "spins": "67% opposed", "J_meV": -0.45}, {"pair": "Tc–Tc", "distance_Å": 9.34, "neighbours": 6, "spins": "parallel", "J_meV": -0.08}]}, "ground_state": {"method": "r²SCAN", "program": "dft", "energy_above_hull_meV_per_atom": 2, "magnetic_order": "antiferromagnetic"}, "notes_on_the_results": {"notes": ["They are fitted to E = −Σ J e·e over pairs of unit vectors, so a positive J favours parallel spins. There are 3 couplings, out to 9.3 Å, which take in those of longer bonds. The fit misses the energies by 0.03 meV per spin, where those energies span 6.0 meV per spin.", "All of one atom's couplings add up to: Tc +2.52 meV. In such a sum each counts as positive where it favours this order. In the model, parallel spins lie 6.0 meV per spin above this order, with the structure held.", "Cooled in UppASD, the model ends in a spiral or canted state, 0.36 meV per spin below this order. That gain is 22.5% of the cooled state's energy. In that state the Tc–Tc pairs at 6.30 Å that are parallel in this order have a mean cosine of −0.77, and the Tc–Tc pairs at 6.30 Å that are opposed in this order have a mean cosine of −0.34.", "In a classical Monte Carlo (UppASD) the cooled state orders at 4.1 K, against 12 K in mean field. Since that state isn't the collinear order that was calculated, neither of its temperatures is given as a value.", "The remaining notes are on the crystal's structure and ground state.", "Without a U, the gap in r²SCAN of a compound with moments on an open d shell can be several times too narrow."]}, "run_times": {"this_property": ["r²SCAN single point, 8 runs (36 atoms, spin-polarised): from 16 s (16 k-points) to 41 s (12 k-points) on 16 vCPUs (Intel Xeon), summing to 3.0 min.", "r²SCAN single point, 2 runs (18 atoms, 32 k-points, spin-polarised): 21 to 25 s each on 4 vCPUs (Intel Xeon).", "UppASD, classical Heisenberg Monte Carlo temperature scan with the model's ground state (4 spins and 36 couplings per cell, supercells of some thousands of spins): 18 s on 16 vCPUs (AMD EPYC).", "Together these used 56 vCPU-minutes."]}}